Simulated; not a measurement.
{"formula": "C36H30Ge2O2", "space_group": "P-1", "property": "effective masses", "method": {"name": "r²SCAN+rVV10 without spin–orbit coupling or phonons, as the bare bands' conductivity masses, averaged over each edge's carriers at 300 K", "program": "The DFT code and BoltzTraP2 26.3.1"}, "notes": ["A carrier's mass is the harmonic mean over directions.", "The distance to the next band is the least at one k-point, among the states within 0.1 eV of the edge.", "A density-of-states mass gives the effective density of states at 300 K, and can lie under the conductivity mass where a band isn't parabolic.", "Values are capped at 50 mₑ. A heavier mass is only rough, and the interpolation's noise can make it far too light.", "Coordinates of k are in the reciprocal axes of the conventional cell.", "The remaining notes are on the crystal's structure and ground state.", "In a crystal of molecules, the gap in r²SCAN+rVV10 was typically 35 to 45% narrower than by G₀W₀ in our tests."], "structure": {"cell": {"a": 8.47, "b": 9.434, "c": 11.097, "alpha": 65.43, "beta": 88.66, "gamma": 66.56}, "sites": [["Ge", "2i", 0.1739, 0.3679, 0.183], ["H", "2i", 0.0433, 0.2542, 0.8881], ["H", "2i", 0.043, 0.4496, 0.4127], ["H", "2i", 0.0251, 0.9718, 0.1243], ["H", "2i", 0.0467, 0.8204, 0.789], ["H", "2i", 0.1593, 0.6237, 0.4323], ["H", "2i", 0.1902, 0.251, 0.7003], ["H", "2i", 0.2422, 0.8981, 0.632], ["H", "2i", 0.3003, 0.7957, 0.4545], ["H", "2i", 0.2802, 0.0035, 0.9277], ["H", "2i", 0.3296, 0.9082, 0.1972], ["H", "2i", 0.3565, 0.0299, 0.4236], ["H", "2i", 0.3731, 0.2338, 0.5248], ["H", "2i", 0.453, 0.2597, 0.0216], ["H", "2i", 0.4341, 0.3845, 0.7375], ["H", "2i", 0.4975, 0.3904, 0.2518], ["C", "2i", 0.0121, 0.3192, 0.3016], ["C", "2i", 0.0204, 0.6258, 0.5977], ["C", "2i", 0.0698, 0.7781, 0.7103], ["C", "2i", 0.0897, 0.7172, 0.1458], ["C", "2i", 0.1286, 0.8443, 0.152], ["C", "2i", 0.1334, 0.6664, 0.5106], ["C", "2i", 0.1812, 0.8205, 0.6226], ["C", "2i", 0.2133, 0.764, 0.5231], ["C", "2i", 0.222, 0.5522, 0.1818], ["C", "2i", 0.2997, 0.8084, 0.1934], ["C", "2i", 0.3085, 0.1353, 0.7225], ["C", "2i", 0.3585, 0.9966, 0.8499], ["C", "2i", 0.386, 0.1634, 0.2197], ["C", "2i", 0.3931, 0.5174, 0.2239], ["C", "2i", 0.4323, 0.6446, 0.2297], ["C", "2i", 0.4108, 0.1254, 0.6239], ["C", "2i", 0.437, 0.0233, 0.3469], ["C", "2i", 0.49, 0.1525, 0.1213], ["O", "2i", 0.0806, 0.4202, 0.0163]], "relaxed_in": "r²SCAN+rVV10", "starting_structure": "a measured one from the Crystallography Open Database"}, "values": {"electron_mass_mₑ": 3.9, "electron_masses_by_direction_mₑ": {"along b": 2.7, "at 12° from [1−11]": 3.8, "at 25° from [10−1]": 7.6}, "electron_density_of_states_mass_mₑ": 5.3, "effective_density_of_conduction_states_at_300_K_per_cm3": 3.1e+20, "conduction_bottom_at": "near k = (0.13, 0.6, 0.25)", "distance_to_the_next_conduction_band_eV": 0.03, "hole_mass_mₑ": "over 50", "hole_masses_by_direction_mₑ": {"at 8° from [011]": "over 50", "at 2° from [01−1]": "over 50", "normal to the bc plane": "over 50"}, "hole_density_of_states_mass_mₑ": 21, "effective_density_of_valence_states_at_300_K_per_cm3": 2.3e+21, "valence_top_at": "zone-boundary point k = (0.5, 0, −0.5)", "distance_to_the_next_valence_band_eV": 0.65}, "ground_state": {"method": "r²SCAN+rVV10", "program": "dft", "energy_above_hull_meV_per_atom": 232, "magnetic_order": "none"}, "notes_on_the_results": {"notes": ["The valence band comes within 0.02 eV of its top at a point near k = (0.13, 0.6, 0.25) too.", "Holes, whose edge lies at the zone-boundary point k = (0.5, 0, −0.5): 710 mₑ at 8° from [011], 1700 at 2° from [01−1] and 36000 normal to the bc plane, with a harmonic mean of 1500. Their band comes within 0.02 eV of that edge at a point near k = (0.13, 0.6, 0.25), where the gap counts as direct. Their density-of-states mass, with all bands and valleys, is 20.5 mₑ. At the edge's own wavevector, the next band lies 0.75 eV lower. Among the states within 0.1 eV of the edge, that vertical distance falls to about 0.65 eV."], "on_the_method": {"known_error": "We have no test on crystals of molecules or on bands as narrow as its electrons' and holes', whose masses depend strongly on the functional, and whose real carriers often hop as small polarons."}}, "run_times": {"this_property": ["r²SCAN+rVV10 single point with band energies, 6 runs (70 atoms, 18 k-points): from 7 s (bands at 1 k-point) to 1.9 min (bands at 320 k-points) on 16 vCPUs, summing to 4.2 min.", "BoltzTraP2, band interpolation and Boltzmann transport (70 atoms, 6 bands, 538 irreducible k-points): 5 s on 4 vCPUs (AMD EPYC).", "Together these used 68 vCPU-minutes."]}}